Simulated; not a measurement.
{"formula": "CsK5Ru2O9", "space_group": "Pnma", "property": "effective masses", "method": {"name": "r²SCAN without spin–orbit coupling or phonons, as the bare bands' conductivity masses, averaged over each edge's carriers at 300 K", "program": "The DFT code and BoltzTraP2 26.3.1"}, "notes": ["A carrier's mass is the harmonic mean over directions.", "The distance to the next band is the least at one k-point, among the states within 0.1 eV of the edge.", "The moments are held in their order, which a real crystal may have lost at 300 K. Another order, even of nearly the same energy, can halve or double a heavy mass.", "Values are capped at 50 mₑ. A heavier mass is only rough, and the interpolation's noise can make it far too light.", "Coordinates of k are in the reciprocal axes of the conventional cell.", "The remaining notes are on the crystal's structure and ground state.", "r²SCAN can choose the wrong magnetic order, or give one to a crystal that really has none."], "caution": "Some of these results are doubtful; see the notes after them.", "values": {"electron_mass_mₑ": "over 50", "electron_masses_by_direction_mₑ": {"along c": "over 50", "along a": "over 50", "along b": "over 50"}, "electron_density_of_states_mass_mₑ": 22, "effective_density_of_conduction_states_at_300_K_per_cm3": 2.6e+21, "conduction_bottom_at": "Γ", "distance_to_the_next_conduction_band_of_its_spin_eV": 0.0, "hole_mass_mₑ": "over 50", "hole_masses_by_direction_mₑ": {"along c": "over 50", "along b": "over 50", "along a": "over 50"}, "hole_density_of_states_mass_mₑ": 24, "effective_density_of_valence_states_at_300_K_per_cm3": 3e+21, "valence_top_at": "zone-boundary point k = (0, 0, 0.5)", "distance_to_the_next_valence_band_of_its_spin_eV": 0.0}, "structure": {"cell": {"a": 17.025, "b": 8.223, "c": 9.077}, "sites": [["Cs", "4c", 0.2277, 0.25, 0.2436], ["K", "4c", 0.4784, 0.25, 0.7469], ["K", "8d", 0.0998, 0.0036, 0.5343], ["K", "8d", 0.1026, 0.5128, 0.9785], ["Ru", "4c", 0.0069, 0.25, 0.2517], ["Ru", "4c", 0.2457, 0.25, 0.8002], ["O", "4c", 0.0026, 0.25, 0.4657], ["O", "4c", 0.0102, 0.25, 0.038], ["O", "4c", 0.1469, 0.25, 0.736], ["O", "4c", 0.3144, 0.25, 0.6558], ["O", "4c", 0.4002, 0.25, 0.2538], ["O", "8d", 0.0596, 0.0599, 0.2551], ["O", "8d", 0.2439, 0.5777, 0.4176]], "relaxed_in": "r²SCAN", "starting_structure": "a calculated one from the Materials Project"}, "ground_state": {"method": "r²SCAN", "program": "dft", "energy_above_hull_meV_per_atom": 0, "magnetic_order": "antiferromagnetic", "kind_of_order_is_decided_in_this_method": false}, "notes_on_the_results": {"notes": ["The conduction band comes within 0.02 eV of its bottom at the zone-boundary point k = (0, 0.5, 0) too.", "Electrons, whose edge lies at Γ: 55 mₑ along c, 190 along a and 300 along b, with a harmonic mean of 110. Their band comes within 0.02 eV of that edge at the zone-boundary point k = (0, 0.5, 0), where the gap counts as direct. Their density-of-states mass, with all bands and valleys, is 22.3 mₑ. At the edge's own wavevector, the next band of its spin lies 0.02 eV higher. Among the states within 0.1 eV of the edge, that vertical distance falls to zero.", "The valence band comes within 0.02 eV of its top at the zone-boundary point k = (0, 0.5, 0) too.", "Holes, whose edge lies at the zone-boundary point k = (0, 0, 0.5): 120 mₑ along c, 250 along b and 980 along a, with a harmonic mean of 230. Their band comes within 0.02 eV of that edge at the zone-boundary point k = (0, 0.5, 0), where the gap counts as direct. Their density-of-states mass, with all bands and valleys, is 24.1 mₑ. Two bands of one spin meet at the edge, to within 5 meV.", "The gap of these bands, 0.73 eV, is well under HSE06's, 2.06, so their edges may be other states than the real ones, or have other shapes.", "The remaining notes are on the crystal's structure and ground state.", "The magnetic order is undecided, since the lowest states are too close to rank with confidence.", "Without a U, the gap in r²SCAN of a compound with moments on an open d shell can be several times too narrow.", "The ground state leaves out spin–orbit coupling, which is strong on Ru, and can change or remove the moments, and with them the order and any gap."], "on_the_method": {"known_error": "We have no test on magnets or on bands as narrow as its electrons' and holes', whose masses depend strongly on the functional, and whose real carriers often hop as small polarons."}}, "run_times": {"this_property": ["r²SCAN single point with band energies, 7 runs (68 atoms, 36 k-points, spin-polarised): from 3.6 min (bands at 1 k-point) to 31 min (bands at 160 k-points) on 16 vCPUs (Intel Xeon), summing to 2.0 h.", "BoltzTraP2, band interpolation and Boltzmann transport (68 atoms, 16 bands, 16 irreducible k-points): 5 s on 4 vCPUs (Intel Xeon).", "Together these used 32 vCPU-hours."]}}